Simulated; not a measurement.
{"material": "amorphous B₆₄Ca₃₆ oxide", "family": "silicate glasses and oxynitrides", "design": {"base": "B", "second": "Ca", "second_percent": 36, "third": null, "third_percent": 0, "fourth": null, "fourth_percent": 0, "nitrogen": 0}, "nominal_atomic_percent": {"B": 27.59, "Ca": 15.52, "O": 56.9}, "method": "One cell of this glass, which learned potentials quenched from the melt and DFT then relaxed. One cell's values scatter about the glass's. Springs kept the hot anions from pairing. So fast a quench leaves more disorder than a real glass has, and the composition may really crystallise or unmix. VASP then calculated the cells in r²SCAN+rVV10 at one k-point, without spin. A cell counts as relaxed if no force is over 0.15 eV/Å. A learned potential proposes how the ions follow a strain or a field, and directions in which it slides are pinned. That can leave one cell's modulus a fifth too high. The moduli are Voigt's averages, an upper bound. Neighbours are counted within 1.32 times the cation's usual distance to its three nearest anions, and their means are over the cations. The mean bond length averages each kind of bond's median. The formation energy is from the elements' crystals and molecules, whose runs had their own cutoff and k-meshes, with no correction. The electrons' responses are plain r²SCAN's. The spectrum is of independent electrons on a finer mesh, with the empty bands raised by HSE06's shift. Tauc's line is fitted where α is 30,000 to 200,000 per cm, and no gap is given where it ends well below the cells' lowest transitions. The index is at 633 nm, from ε∞ in a finite field, with that spectrum's dispersion.", "check_against_measurements": {"summary": "Against measurements on dense films and bulk glasses of oxides and oxynitrides, this method's mean error, and its root-mean-square error in a change, were: density 1% low and 5% (45 cases); Young's modulus 18% low and 21% (29 cases); index 1% high and 3% (34 cases); dielectric constant κ 3% low and 37% (76 cases); Tauc gap 13% low and 23% (31 cases, and 1 with no value). Over amorphous materials of all sorts, they were 1% high and 2% for 50 bond lengths, and 1% high and 13% for 53 coordination numbers. No formation energy or thermal conductivity was compared.", "properties": {"density": {"bar": "met", "least_change_taken_as_resolved": "12%"}, "Young's modulus": {"bar": "missed, with an error in a change of 21% (23% among films), against a bar of 11% and 64% for predicting no change", "least_change_taken_as_resolved": "26%"}, "refractive index": {"bar": "missed, with an error in a change of 4.1% among films, against a bar of 3.5% and 19% for predicting no change", "least_change_taken_as_resolved": "7%"}, "dielectric constant κ": {"bar": "missed, with an error in a change of 37% (45% among films), against a bar of 15% and 90% for predicting no change", "least_change_taken_as_resolved": "57%"}, "Tauc gap": {"bar": "missed, with an error in a change of 23%, against a bar of 9% and 39% for predicting no change", "least_change_taken_as_resolved": "26%"}, "mean bond length": {"bar": "missed, with an error in a change of 2.7% among films, against a bar of 2% and 22% for predicting no change", "least_change_taken_as_resolved": "4%"}, "mean coordination number": {"bar": "missed, with an error in a change of 13% (15% among films), against a bar of 10% and 69% for predicting no change", "least_change_taken_as_resolved": "17%"}}}, "atoms_in_the_cell": {"B": 28, "Ca": 16, "O": 58}, "density_g_per_cm3": 2.531, "youngs_modulus_gpa": 53.193, "mean_coordination": 4.409, "mean_bond_length_angstrom": 1.943, "formation_energy_ev_per_atom": -2.869, "static_dielectric_constant": 7.507, "refractive_index": 1.613, "tauc_gap_ev": 6.759, "bulk_modulus_gpa": 54.887, "shear_modulus_gpa": 19.871, "electronic_dielectric_constant": 2.561, "hse06_gap_between_levels_at_gamma_ev": 6.062, "failures": [], "structure_from_the_learned_potential": {"cubic_cell_side_angstrom": 10.719, "positions_angstrom": {"B": [[3.778, 8.236, 5.695], [10.032, 10.154, 0.706], [10.668, 10.316, 5.744], [3.256, 8.778, 3.439], [10.011, 4.552, 0.088], [5.709, 6.195, 3.116], [2.647, 7.318, 8.721], [6.418, 1.799, 10.585], [2.075, 1.877, 8.148], [8.124, 6.363, 3.182], [0.863, 5.352, 4.394], [5.571, 5.103, 5.186], [5.089, 6.945, 9.238], [9.48, 4.299, 3.323], [7.829, 0.823, 6.537], [0.89, 8.685, 7.542], [1.755, 7.168, 5.656], [0.21, 2.893, 9.39], [1.518, 4.994, 1.19], [8.026, 5.356, 5.57], [9.593, 9.133, 9.154], [8.787, 8.647, 2.35], [4.013, 1.644, 3.928], [5.439, 1.812, 2.11], [7.405, 9.306, 7.965], [5.863, 8.167, 7.323], [4.379, 10.54, 1.133], [5.585, 2.653, 8.957]], "Ca": [[7.01, 9.362, 0.396], [5.993, 9.767, 4.252], [0.59, 7.392, 2.247], [8.08, 4.361, 8.293], [2.39, 0.67, 5.783], [1.557, 1.643, 1.226], [9.229, 0.709, 3.657], [3.923, 10.128, 9.268], [3.228, 4.217, 3.248], [10.515, 3.084, 6.046], [3.985, 7.359, 1.163], [3.119, 4.584, 7.079], [8.764, 1.31, 9.13], [5.908, 2.473, 5.889], [6.804, 4.87, 0.835], [9.307, 7.683, 6.096]], "O": [[2.265, 8.804, 2.558], [1.387, 2.168, 9.377], [8.047, 10.548, 7.512], [5.233, 1.53, 9.687], [8.227, 8.947, 9.187], [4.974, 8.602, 6.203], [5.747, 6.488, 10.303], [7.957, 2.104, 7.021], [0.246, 5.373, 0.66], [10.59, 5.17, 3.464], [3.843, 7.609, 9.464], [9.081, 7.387, 2.791], [10.322, 0.456, 1.48], [7.42, 0.594, 5.269], [4.861, 9.405, 0.558], [3.274, 0.407, 0.702], [1.953, 3.754, 1.412], [8.822, 4.97, 10.375], [0.843, 7.609, 6.517], [4.536, 8.414, 3.172], [8.147, 6.346, 4.638], [4.977, 2.485, 3.212], [10.108, 3.094, 8.346], [2.279, 6.087, 8.486], [9.614, 8.908, 1.21], [6.864, 6.735, 2.563], [9.908, 9.497, 4.998], [5.984, 9.3, 8.328], [8.416, 4.977, 2.705], [4.536, 0.899, 4.935], [7.85, 9.522, 2.699], [1.502, 4.447, 5.109], [2.235, 6.051, 1.654], [0.786, 9.955, 6.828], [4.542, 4.267, 5.294], [2.876, 0.825, 8.03], [5.073, 3.267, 7.909], [5.26, 0.436, 2.103], [3.043, 9.107, 4.866], [0.057, 0.924, 5.391], [6.052, 2.497, 1.125], [10.437, 3.193, 10.659], [4.928, 5.472, 2.307], [5.516, 6.897, 7.917], [7.289, 8.273, 6.924], [6.807, 3.035, 9.644], [3.114, 7.053, 5.967], [6.808, 4.686, 5.759], [9.046, 5.156, 6.415], [2.052, 8.555, 8.377], [2.726, 1.828, 3.64], [7.344, 0.795, 10.705], [10.307, 8.467, 8.241], [1.252, 6.704, 4.448], [5.551, 6.268, 4.492], [1.861, 2.693, 7.08], [10.128, 10.132, 10.008], [9.449, 3.067, 3.807]]}}, "structure_relaxed_by_dft": {"cubic_cell_side_angstrom": 10.709, "positions_angstrom": {"B": [[3.777, 8.24, 5.683], [10.03, 10.16, 0.698], [10.655, 10.309, 5.735], [3.235, 8.781, 3.433], [10.0, 4.547, 0.104], [5.698, 6.206, 3.121], [2.648, 7.303, 8.708], [6.405, 1.79, 10.57], [2.077, 1.86, 8.152], [8.112, 6.367, 3.175], [0.852, 5.351, 4.384], [5.557, 5.101, 5.192], [5.097, 6.933, 9.226], [9.459, 4.291, 3.314], [7.833, 0.83, 6.538], [0.891, 8.671, 7.531], [1.758, 7.164, 5.636], [0.221, 2.891, 9.398], [1.53, 4.993, 1.187], [8.015, 5.351, 5.563], [9.592, 9.126, 9.144], [8.777, 8.646, 2.349], [4.009, 1.644, 3.929], [5.434, 1.816, 2.114], [7.407, 9.306, 7.96], [5.864, 8.17, 7.306], [4.381, 10.524, 1.139], [5.571, 2.634, 8.937]], "Ca": [[7.01, 9.333, 0.385], [5.989, 9.77, 4.243], [0.588, 7.389, 2.235], [8.082, 4.374, 8.293], [2.388, 0.669, 5.784], [1.573, 1.638, 1.252], [9.223, 0.71, 3.66], [3.918, 10.108, 9.267], [3.225, 4.226, 3.242], [10.51, 3.088, 6.053], [3.996, 7.338, 1.159], [3.11, 4.558, 7.077], [8.751, 1.337, 9.13], [5.921, 2.47, 5.875], [6.785, 4.862, 0.847], [9.311, 7.665, 6.084]], "O": [[2.241, 8.825, 2.553], [1.392, 2.158, 9.382], [8.051, 10.549, 7.517], [5.218, 1.516, 9.676], [8.225, 8.931, 9.179], [4.969, 8.614, 6.196], [5.764, 6.478, 10.289], [7.962, 2.117, 7.016], [0.251, 5.375, 0.663], [10.574, 5.161, 3.452], [3.845, 7.585, 9.459], [9.077, 7.385, 2.786], [10.321, 0.466, 1.481], [7.412, 0.598, 5.268], [4.865, 9.388, 0.569], [3.28, 0.407, 0.702], [1.971, 3.751, 1.403], [8.802, 4.948, 10.387], [0.847, 7.597, 6.504], [4.515, 8.392, 3.179], [8.135, 6.347, 4.633], [4.979, 2.491, 3.217], [10.107, 3.108, 8.353], [2.28, 6.071, 8.468], [9.592, 8.914, 1.2], [6.85, 6.749, 2.557], [9.892, 9.489, 4.986], [5.983, 9.299, 8.325], [8.393, 4.972, 2.702], [4.531, 0.904, 4.941], [7.84, 9.52, 2.709], [1.492, 4.453, 5.113], [2.242, 6.051, 1.667], [0.783, 9.944, 6.82], [4.526, 4.264, 5.292], [2.865, 0.797, 8.03], [5.062, 3.248, 7.886], [5.253, 0.438, 2.117], [3.03, 9.114, 4.862], [0.053, 0.931, 5.387], [6.034, 2.497, 1.115], [10.435, 3.185, 10.672], [4.925, 5.462, 2.317], [5.518, 6.893, 7.898], [7.292, 8.279, 6.902], [6.805, 3.011, 9.618], [3.119, 7.05, 5.939], [6.799, 4.676, 5.755], [9.041, 5.149, 6.407], [2.065, 8.545, 8.361], [2.722, 1.828, 3.631], [7.33, 0.78, 10.691], [10.308, 8.447, 8.24], [1.246, 6.705, 4.426], [5.548, 6.27, 4.499], [1.863, 2.677, 7.078], [10.124, 10.137, 9.991], [9.427, 3.059, 3.802]]}}, "run_times": ["melt and quench on the learned potential PET-MAD-S 1.6, 3 runs (102 atoms): 3,589 to 3,899 s each on 4 vCPUs (Intel Xeon).", "r²SCAN+rVV10 relaxation in VASP, 6 runs (100 to 102 atoms): 238 to 2,622 s each on 16 vCPUs (AMD EPYC, Intel Xeon).", "r²SCAN response to a field in VASP, 4 runs (100 to 102 atoms): 659 to 5,203 s each on 16 vCPUs (AMD EPYC, Intel Xeon).", "r²SCAN+rVV10 force constants in VASP, 4 runs (100 to 102 atoms): 600 to 981 s each on 16 vCPUs (AMD EPYC).", "r²SCAN+rVV10 elastic constants in VASP, 6 runs (100 to 102 atoms): 822 to 1,180 s each on 16 vCPUs (AMD EPYC, Intel Xeon).", "HSE06 levels in VASP, 4 runs (100 to 102 atoms): 129 to 173 s each on 16 vCPUs (AMD EPYC).", "r²SCAN optical spectrum in VASP, 4 runs (100 to 102 atoms): 381 to 1,322 s each on 16 vCPUs (AMD EPYC, Intel Xeon).", "melt and quench on the learned potential PET-MAD-S 1.6 (with VASP's single points, to correct its pressure), 3 runs (100 to 102 atoms): 3,447 to 8,319 s each on 4 vCPUs (AMD EPYC, Intel Xeon)."]}